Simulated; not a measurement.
{"formula": "SrSnSi", "space_group": "C2/m", "property": "relaxed structure and formation energy", "method": {"name": "r²SCAN", "program": "dft", "known_error": "On alloys and other crystals with few anions or none in our tests, it missed measured formation enthalpies by 0.05 eV per atom and volumes by 1.5% on average. Its competing phases and elements may have used any of our builds. Put on one zero, their energies agreed within 0.13 meV per atom in nine of ten, but about one magnetic run in fifty ended in another state."}, "notes": ["A learned potential took the relaxation's first steps, and DFT finished it. No distortion of lower symmetry was looked for, except any that an order of spins or orbitals brings, so the crystal may be unstable against one.", "The values with spin–orbit coupling rest on a further run, with no atom moved. All the others leave it out.", "The hull is built from a list of measured and predicted phases of these elements, in the same method. Most of those were relaxed by a learned potential and then loosely by DFT, which in a few left the potential's cell as it was.", "The states at the Fermi level are averaged over about 0.1 eV.", "The formation energy is relative to fcc Sr (ferromagnetic in r²SCAN, unlike the real metal; the moments lower that metal by about 8 meV per Sr atom), grey Sn and diamond Si.", "Our list of phases has no other structure of this formula, so none was compared.", "r²SCAN puts grey tin, the reference for Sn, about 0.1 eV per atom too far below white tin, the metal (against the real difference in Mehl et al., arXiv:2010.07168). So a metal's formation energy can be about 0.1 eV too high for each Sn atom, as our fit to measured intermetallics also finds, with a wide scatter. That changes its energy above the hull only where elemental Sn is a competing phase."], "structure": {"cell": {"a": 12.138, "b": 4.201, "c": 6.866, "beta": 97.96}, "sites": [["Sr", "4i", 0.1733, 0, 0.2094], ["Sn", "4i", 0.0947, 0, 0.6646], ["Si", "4i", 0.4299, 0, 0.1062]], "relaxed_in": "r²SCAN", "before_relaxation": {"source": "a calculated one from the Alexandria database", "space_group": "C2/m", "cell": {"a": 12.116, "b": 4.219, "c": 6.904, "beta": 97.93}, "sites": [["Sr", "4i", 0.1717, 0, 0.2074], ["Sn", "4i", 0.0968, 0, 0.6638], ["Si", "4i", 0.4297, 0, 0.1064]]}}, "values": {"formation_energy_eV_per_atom": -0.474, "energy_above_hull_meV_per_atom": 56, "cohesive_energy_eV_per_atom": 3.71, "band_gap_eV": 0.0, "states_at_fermi_level_per_eV_per_atom": 0.14, "unenhanced_sommerfeld_coefficient_mJ_per_K2_per_mol_of_atoms": 0.33, "density_g_per_cm3": 4.49, "volume_Å3_per_atom": 28.9, "magnetic_order": "none", "formation_energy_with_spin_orbit_eV_per_atom": -0.473, "band_gap_with_spin_orbit_eV": 0.0, "states_at_fermi_level_with_spin_orbit_per_eV_per_atom": 0.14, "dimensions_of_bonding": 3, "is_polar": false, "nearest_neighbours_Å": {"Si–Si": 2.39, "Sn–Si": 2.67, "Sr–Si": 3.15}, "neighbours": {"Sr": "5 Si (2 at 3.15, 1 at 3.29 and 2 at 3.61 Å) and 4 Sn (1 at 3.39, 1 at 3.48 and 2 at 3.52 Å) [1 more Sn at 3.73 Å]", "Sn": "2 Si at 2.67 Å (104° apart), 1 Sn at 2.99 Å and 4 Sr (1 at 3.39, 1 at 3.48 and 2 at 3.52 Å) [1 more Sr at 3.73 Å]", "Si": "1 Si at 2.39 Å, 2 Sn at 2.67 Å and 5 Sr (2 at 3.15, 1 at 3.29 and 2 at 3.61 Å)"}, "lowest_mixture_of_other_formulas": [{"formula": "SrSn", "space_group": "Cmcm", "share_of_atoms": 0.667, "formation_energy_eV_per_atom": -0.795, "structure_is_from": "the Materials Project"}, {"formula": "Si", "share_of_atoms": 0.333}], "energy_above_that_mixture_meV_per_atom": 56}, "notes_on_the_results": {"notes": ["No moments survive from a start with parallel spins.", "It has no gap, as the valence and conduction bands overlap, by at least 0.42 eV.", "With spin–orbit coupling it has no gap, as the valence and conduction bands overlap by at least 0.41 eV. Without it there is none, as they overlap by at least 0.42 eV. The two overlaps come from different k-points, so a change in them needn't all be the coupling's."]}, "run_times": {"relaxation_and_ground_state": ["The learned potential PET-MAD, first guess at the structure, which DFT may not use (6 atoms): 16 s on 4 vCPUs (AMD EPYC).", "r²SCAN single point, 4 runs (6 atoms): from 8 s (60 k-points, spin-polarised) to 20 s (560 k-points) on 4 vCPUs (AMD EPYC), summing to 55 s.", "r²SCAN relaxation (6 atoms, 216 k-points, 6 steps): 13 s on 16 vCPUs (AMD EPYC).", "r²SCAN single point with band energies, 2 runs (6 atoms, 288 k-points): 8 s (bands at 348 k-points) and 18 s (bands at 1,216 k-points) on 16 vCPUs (AMD EPYC).", "r²SCAN single point with band energies (6 atoms, 288 k-points, bands at 22 k-points): 15 s on 4 vCPUs (AMD EPYC).", "r²SCAN single point with density of states (6 atoms, 128 k-points, 1,024-point k-mesh for the density of states): 7 s on 16 vCPUs (AMD EPYC).", "r²SCAN+SOC single point with density of states (6 atoms, 128 k-points, 1,024-point k-mesh for the density of states): 23 s on 16 vCPUs (AMD EPYC).", "r²SCAN+SOC single point with band energies (6 atoms, 128 k-points, bands at 13 k-points): 9 s on 16 vCPUs (AMD EPYC).", "Together these used 27 vCPU-minutes."]}}